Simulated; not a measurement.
{"formula": "NiMn(PO4)2", "space_group": "R3", "property": "magnetic ground state among collinear orders", "method": {"name": "r²SCAN+U (U = 2.4 eV on Ni and 1.7 eV on Mn)", "program": "dft", "known_error": "On oxides and halides with a U in our tests, it told rightly whether a magnet has a net moment or is an antiferromagnet in 158 of 184, missed measured ordered moments by 0.3 μB on average, and gave an order to 10 of 11 that really have none. Its competing phases and elements may have used any of our builds. Put on one zero, their energies agreed within 0.13 meV per atom in nine of ten, but about one magnetic run in fifty ended in another state."}, "notes": ["The moments are spins alone, and a site's is that within a sphere whose radius is about 0.4 of its atom's shortest bond.", "A label such as Ni1 counts that element's sites, in the structure's order.", "In our tests on oxides, the gap in r²SCAN with a U missed measured ones by 0.5 eV on average, and was about as often too wide as too narrow."], "caution": "Some of these results are doubtful; see the notes after them.", "values": {"magnetic_order": "ferrimagnetic", "kind_of_order_is_decided_in_this_method": false, "net_moment_μB_per_formula_unit": 1.67, "magnetisation_T": 0.14, "site_moments_μB": {"Ni1": -1.75, "Ni2": 1.71, "Ni3": 1.76, "Mn1": 2.53, "Mn2": 2.52, "Mn3": -2.56, "O4": 0.04, "O5": -0.03, "O6": 0.03}, "list_of_orders": [{"order": "the ground state's order (spins opposed in all of the Ni1–Ni2 pairs at 2.77 Å, none of the Mn2–Ni3 pairs at 2.83 Å, none of the Mn3–Ni1 pairs at 2.86 Å, none of the Mn1–Ni3 pairs at 2.88 Å, all of the Mn2–Mn3 pairs at 4.38 Å and none of the Mn1–Ni2 pairs at 4.43 Å)", "energy_meV_per_magnetic_atom": -1.0}, {"order": "spins opposed in all of the Ni1–Ni2 pairs at 2.77 Å, all of the Mn2–Ni3 pairs at 2.83 Å, none of the Mn3–Ni1 pairs at 2.86 Å, none of the Mn1–Ni3 pairs at 2.88 Å, all of the Mn2–Mn3 pairs at 4.38 Å and all of the Mn1–Ni2 pairs at 4.43 Å", "energy_meV_per_magnetic_atom": -0.8}, {"order": "spins opposed in none of the Ni1–Ni2 pairs at 2.77 Å, none of the Mn2–Ni3 pairs at 2.83 Å, none of the Mn3–Ni1 pairs at 2.86 Å, none of the Mn1–Ni3 pairs at 2.88 Å, all of the Mn2–Mn3 pairs at 4.38 Å and none of the Mn1–Ni2 pairs at 4.43 Å", "energy_meV_per_magnetic_atom": -0.8}, {"order": "parallel spins", "energy_meV_per_magnetic_atom": 0}, {"order": "Mn opposed to Ni (spins opposed in none of the Ni1–Ni2 pairs at 2.77 Å, all of the Mn2–Ni3 pairs at 2.83 Å, all of the Mn3–Ni1 pairs at 2.86 Å, all of the Mn1–Ni3 pairs at 2.88 Å, none of the Mn2–Mn3 pairs at 4.38 Å and all of the Mn1–Ni2 pairs at 4.43 Å)", "energy_meV_per_magnetic_atom": 9.2}]}, "structure": {"cell": {"a": 8.396, "c": 20.152}, "sites": [["Ni", "3a", 0, 0, 0], ["Ni", "3a", 0, 0, 0.1373], ["Ni", "3a", 0, 0, 0.5003], ["Mn", "3a", 0, 0, 0.3574], ["Mn", "3a", 0, 0, 0.6407], ["Mn", "3a", 0, 0, 0.858], ["P", "9b", -0.0032, 0.7103, 0.7477], ["P", "9b", 0.0422, 0.374, 0.9142], ["O", "9b", 0.0122, 0.2102, 0.1842], ["O", "9b", 0.027, 0.1812, 0.9226], ["O", "9b", 0.0186, 0.8401, 0.4228], ["O", "9b", 0.1467, 0.4728, 0.9774], ["O", "9b", 0.1427, 0.6701, 0.479], ["O", "9b", 0.1687, 0.7035, 0.3543], ["O", "9b", 0.1692, 0.6999, 0.7355], ["O", "9b", 0.161, 0.4958, 0.2451]], "relaxed_in": "r²SCAN+U (U = 2.4 eV on Ni and 1.7 eV on Mn)", "starting_structure": "a calculated one from the Materials Project"}, "ground_state": {"method": "r²SCAN+U", "program": "dft", "energy_above_hull_meV_per_atom": 44}, "notes_on_the_results": {"notes": ["By their coarse meshes of k-points, the list's energies can be several meV off.", "The magnetic order is undecided, since the lowest states are too close to rank with confidence. One of them has opposed spins and no net moment, and the values are for another. Spins are opposed in all of the Ni1–Ni2 pairs at 2.77 Å and in none of the Mn2–Ni3 pairs at 2.83 Å.", "This is the lowest state found from 51 collinear starts. The list's distances and energies, per Ni or Mn atom, are from rougher runs with fewer k-points, on the structure relaxed from parallel spins. With the full k-points, and relaxed only where that promised a gain, this state lies 1.0 meV per Ni or Mn atom below parallel spins. Relaxing this order promised next to no gain, so its structure is the one to which the parallel start relaxed. The gap depends on the order: in r²SCAN+U and on the same k-points, another state, with opposed spins and no net moment, has a gap that is 0.13 eV narrower. In the rougher runs, an opposed order at −1.0 meV per Ni or Mn atom has a gap in r²SCAN+U that is 0.32 eV wider than parallel spins'. The list leaves out further states, from −0.4 up."]}}